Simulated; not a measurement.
{"formula": "Nb3Si", "space_group": "I-4", "property": "dilute substitutional solute", "of": {"solute": "As"}, "method": {"name": "r²SCAN supercell, relaxed in a fixed cell and corrected for its strain", "program": "dft", "known_error": "In pure non-magnetic metals, plain r²SCAN missed 22 measured heats of solution by 0.13 eV on average and up to 0.5, 32 changes of volume by 0.6 Å³ and up to 3.8, with transition metals' the worst, and 18 bindings with a vacancy by 0.07 eV and up to 0.2, and all three heats at saturation were 0.3 to 0.7 eV too high; no compound was checked."}, "notes": ["One atom of As took the place of one of Si or Nb in a supercell of 48 atoms that repeats every 10.3 Å, and the atoms were relaxed in the fixed cell. Each of four unlike sites was calculated.", "An element's sites are numbered in the order in which the structure lists them."], "caution": "The crystal's structure or ground state is in some doubt; see the notes after the results.", "structure": {"cell": {"a": 10.292, "c": 5.147}, "sites": [["Nb", "8g", 0.014, 0.143, 0.2356], ["Nb", "8g", 0.0822, 0.5968, 0.0124], ["Nb", "8g", 0.1926, 0.7165, 0.4961], ["Si", "8g", 0.0263, 0.2086, 0.7323]], "relaxed_in": "r²SCAN", "starting_structure": "a calculated one from the Materials Project"}, "values": {"replaces": "Si", "heat_of_solution_from_its_element_eV": -2.24, "chemical_potential_of_the_replaced_atom_for_that_heat_from_its_element_eV": -1.97, "heat_of_solution_at_saturation_eV": -0.21, "change_of_volume_Å3_per_solute_atom": 1.5}, "ground_state": {"method": "r²SCAN", "program": "dft", "energy_above_hull_meV_per_atom": 47, "magnetic_order": "none"}, "notes_on_the_results": {"notes": ["Its heat of solution on Si is −2.24 eV, counted from black As (space group Cmce, not its usual form), so dissolving it gives off heat. By these energies the host lies above a mixture of other phases, and so can't grow in equilibrium. The conditions that those would set stand in for its growth, with a chemical potential, counted from the element at 0 K, of −1.97 eV for Si. The heat would be 0.25 eV on Nb3, 0.44 eV on Nb2 and 1.63 eV on Nb1. At saturation the heat on Si is −0.21 eV, with chemical potentials, counted from the elements at 0 K, of −2.03 eV for As and −1.97 eV for Si, in equilibrium with elemental Nb, solid Nb₅Si₃ from the Materials Project and solid Nb₃As from the Materials Project. With little or no cost even then, it may dissolve far beyond the dilute limit, or form a compound that isn't listed. The host lies 47 meV per atom above its competing phases of other formulas, and is taken as level with them for the chemical potentials, which is a convention: setting them by the host and some of those phases could move a heat by many times that much.", "With the As on Si, relaxing moves the nearest atoms: 9 Nb by 0.03 Å outwards. The As stays on the site, and as nearest neighbours has 9 Nb at 2.62 to 2.92 Å. By the cell's stress and the host's bulk modulus, each atom of As would swell the crystal by 1.5 Å³, or 9% of a mean atom's volume. This state has no moments, and no run started with one on the solute.", "On Nb3 the As would change the volume by −5.6 Å³, and has 4 Si at 2.70 to 3.75 Å and 11 Nb at 2.72 to 3.70 Å. On Nb2 it would change the volume by −0.6 Å³, ends 0.51 Å off the site, and has 7 Nb at 2.61 to 3.02 Å and 2 Si at 2.87 to 3.10 Å. On Nb1 it would change the volume by +0.6 Å³, and has 4 Si at 2.66 to 2.89 Å and 6 Nb at 2.68 to 3.07 Å.", "No site between the atoms was calculated. Each cell was relaxed again after the As had been pushed 0.3 Å off its place, so that no symmetry could hold it. That gained no more than 0.02 eV. A lower form may still have been missed. Zero-point motion and the entropy of vibrations are left out.", "The remaining notes are on the crystal's structure and ground state.", "Another structure of this formula, a measured one (COD 2106741) in space group P4_2/n, lies 36 meV per atom below the crystal."]}, "run_times": {"this_property": ["Choice of a supercell: 2 s on 16 vCPUs (AMD EPYC).", "r²SCAN single point (16 atoms, 600 k-points): 64 s on 16 vCPUs (AMD EPYC).", "r²SCAN single point, 10 runs: from 50 s (16 atoms, 600 k-points) to 3.2 min (48 atoms, 200 k-points) on 16 vCPUs (AMD EPYC), summing to 19 min.", "r²SCAN relaxation in a fixed cell, 12 runs (48 atoms, 3×3×3 k-mesh): from 52 s (5 steps) to 2.2 min (12 steps) on 16 vCPUs, summing to 15 min.", "Together these used 9.4 vCPU-hours.", "Its runs, timed or not, include those on the perfect crystal, but not any shared ones behind its elements' energies and its competing phases."]}}